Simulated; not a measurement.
{"formula": "PmPdSbO6", "space_group": "P-31c", "property": "band gap", "method": {"name": "HSE06, without phonons or spin–orbit coupling, but for the values that name the coupling", "program": "our DFT code", "known_error": "We have no test on such crystals, and in our tests on nine compounds of Pd, Pt or Ir without moments, none an oxide, fluoride or chloride, HSE06 missed the measured gap by 0.3 eV on average, either way."}, "notes": ["If this gap lies between the filled and the empty d levels of Pd, excitations within that shell can absorb light far below it.", "HSE06's band edges were sought on its k-mesh, at points where the ground state's bands lie at or near their edges, and where its own levels pointed to a narrower gap. So a place that symmetry doesn't fix is usually taken from those bands, and is only rough.", "Real 4f levels can lie within the gap, and absorb light below it.", "Coordinates of k are in the reciprocal axes of the conventional cell.", "The remaining notes are on the crystal's structure and ground state.", "Pm is calculated as trivalent, with its 4f electrons held in the core, so their moment and levels are left out. Its PAW file is pslibrary's, regenerated with an added f projector that was set by agreement with VASP.", "The ground state's values with spin–orbit coupling are our DFT code's without it, plus the changes that VASP finds in r²SCAN, since our DFT code can't add it with our PAW files that hold 4f electrons in the core."], "caution": "Some of these results are doubtful; see the notes after them.", "values": {"band_gap_eV": 3.6, "gap_type": "indirect, but nearly direct", "valence_top_at": "near k = (0.58, −0.17, 0.33)", "conduction_bottom_at": "near k = (0.24, 0.24, 0.38)", "least_direct_gap_eV": 3.61, "least_direct_gap_at": "near k = (0.25, 0.25, 0.5)", "band_gap_with_spin_orbit_eV": 3.6, "least_direct_gap_with_spin_orbit_eV": 3.61}, "structure": {"cell": {"a": 5.213, "c": 10.138}, "sites": [["Pm", "2b", 0, 0, 0], ["Pd", "2c", "1/3", "2/3", 0.25], ["Sb", "2d", "2/3", "1/3", 0.25], ["O", "12i", 0.0012, 0.3637, 0.6418]], "relaxed_in": "r²SCAN", "starting_structure": "a calculated one from the Alexandria database"}, "ground_state": {"method": "r²SCAN", "program": "our DFT code", "energy_above_hull_meV_per_atom": 0, "band_gap_eV": 2.23, "band_gap_with_spin_orbit_eV": 2.23, "magnetic_order_without_4f_moments": "none"}, "notes_on_the_results": {"notes": ["At their nearest, the two edges' k-points lie 0.28 Å⁻¹ apart.", "Spin–orbit coupling doesn't change the gap in VASP's r²SCAN on this structure, and so is taken not to change HSE06's. That is only an estimate. The least direct gap with it is estimated in the same way. The coupling can't be added in our DFT code, since our PAW files with 4f electrons in the core are only scalar-relativistic."]}, "run_times": {"this_property": ["Our DFT code, HSE06 single point with band energies (18 atoms, 48 k-points, bands at 6 k-points): 3.1 min on 16 vCPUs (Intel Xeon)."]}}